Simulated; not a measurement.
{"fragment": "SiF4", "formula": "SiF4", "face": "Mo(111)", "about": "Part of a network of reactions for the thermal atomic layer deposition of Mo on itself. The slab was cut from the crystal at rev-vdW-DF2's lattice (a = 3.149 Å), and is 9.7 Å thick, with its lowest 50% of atoms held. In rev-vdW-DF2 its surface energy is 8% above that of the lowest face that was tried, (110). In rev-vdW-DF2's tests of this slab with Cl, CO and an adatom, a finer k-mesh than the energies' moved an energy of adsorption by up to 0.03 eV (1.5%), a wider cell (where the site was the same) by 0.010 eV (0.6%), and more held layers by 0.06 eV (3.7%), where the percentages are of those energies' mean size.", "method": "Plane-wave PAW DFT. rev-vdW-DF2 made the structures and vibrations, from starts that learned potentials proposed, and r²SCAN+rVV10, optB88-vdW and RPBE are single points on those structures. optB88-vdW is close kin to rev-vdW-DF2, so their agreement shows little, and RPBE has no dispersion, so it binds large fragments too weakly. A star marks what is adsorbed. Each fragment is alone in its cell on a clean face, where a film that grows is crowded and rough. Energies are electronic, with no zero-point energy unless they say so. The slab is Mo84, with its lowest 42 atoms held, in a cell of 1.20 nm² by 27.5 Å, with a dipole correction. Its k-mesh is 2×2 shifted for structures and 3×3 shifted for energies, which are extrapolated from a Gaussian smearing of 0.2 eV. Each energy had a search for lower electronic states. rev-vdW-DF2's also tested for a magnet, and the other methods have spin only where it found one. Free molecules and solids were relaxed in rev-vdW-DF2 too, in cells and meshes of their own, and each method has one cutoff for them and the slab. Atoms count as bonded within 1.22 times the sum of their covalent radii plus 0.1 Å, and hollows of different stacking aren't told apart. Wavenumbers are with the slab held still, so by the reduced mass the stretch of a bond to one of its atoms is too low, by up to about half where that atom is much the lighter.", "search": "The learned potential PET-MAD relaxed 112 starts, which were made by bringing the free molecule down onto the face, so a form that lies behind a barrier isn't among them. It then tried 96 changes to the lowest. Another learned potential relaxed 144 more starts. DFT relaxed 5 of the proposed structures.", "known_errors": ["Against 9 binding energies of H, O and small molecules on Ru, Rh and Ir, derived from measurements, the mean absolute error was 0.33 eV (29% of the mean size) in rev-vdW-DF2, 0.49 (43%) in r²SCAN+rVV10, 0.33 (29%) in optB88-vdW and 0.29 (25%) in RPBE. In rev-vdW-DF2, all of them were too strong. RPBE's error is mostly that of NH₃ and two alkanes, which it binds too weakly or not at all. In rev-vdW-DF2, 7 differences between them of over 0.2 eV (0.61 on average) were 25% off, and 100% had the right sign. So rev-vdW-DF2 missed our pass mark (0.2 eV and 25%, with differences under 50% off and 85% right in sign). Trends between faces are barely tested. No measured case had a halogen, a precursor or a large ligand, or was on Mo or a compound.", "A random 75 early fragments were searched again, about three times as hard and from another seed. In rev-vdW-DF2 that found a state over 0.1 eV lower (3% of a mean formation energy) in 6 of them, by at most 0.8 eV. The larger ones among them had had about 50 to 65 starts on PET-MAD, where later ones have 112."], "adsorption_energy_eV": {"reaction": "SiF4(g) → SiF4*", "rev-vdW-DF2": -0.32, "r²SCAN+rVV10": -0.49, "optB88-vdW": -0.39, "RPBE": 0.11, "range": "0.60 eV, 183% of their mean size (0.17 eV without RPBE)", "signs": "differ, but only by RPBE's"}, "formation_energy_eV": {"reaction": "4 HF(g) + SiH4(g) → SiF4* + 4 H2(g)", "rev-vdW-DF2": -5.47, "r²SCAN+rVV10": -6.03, "optB88-vdW": -5.75, "RPBE": -4.52, "range": "1.51 eV, 28% of their mean size (0.56 eV without RPBE)", "signs": "agree"}, "desorption": {"about": "Whole, by detailed balance with an ideal gas, assuming that every collision sticks with no barrier, on 15 sites a nm². It may react sooner. The adsorbate's atoms vibrate harmonically on a rigid slab, with imaginary modes and those under 50 cm⁻¹ raised to that, which understates the entropy of what is loosely bound.", "°C": [200, 300, 400], "rev-vdW-DF2_zero_point_change_on_adsorbing_eV": 0.01, "free_energy_of_adsorption_at_10_Pa_eV": {"rev-vdW-DF2": [0.75, 0.96, 1.17], "r²SCAN+rVV10": [0.58, 0.79, 0.99], "optB88-vdW": [0.68, 0.89, 1.09]}, "log10_rate_constant_per_s": {"rev-vdW-DF2": [11.9, 12.3, 12.6], "r²SCAN+rVV10": [10.1, 10.8, 11.2], "optB88-vdW": [11.1, 11.7, 12.0], "range": [1.8, 1.5, 1.4]}, "unbound_at_this_structure_or_too_weakly_bound_for_a_rate_in": ["RPBE"]}, "in_rev-vdW-DF2": {"bonded": "no bond to the slab", "bonds_to_the_slab_Å": "none, and the nearest contact is 2.91 Å", "own_bonds_Å": {"F1–Si2": 1.58, "Si2–F3": 1.57, "Si2–F4": 1.58, "Si2–F5": 1.58}, "bader_charge_e": -0.14, "bader_charges_e": {"F1": -0.87, "Si2": 3.31, "F3": -0.83, "F4": -0.87, "F5": -0.87}, "work_function_eV": {"clean": 4.27, "with_it": 4.1}, "largest_move_of_a_slab_atom_Å": 0.01, "wavenumbers_cm-1": "24 26 44 46 58 58 241 241 329 355 355 729 945 946 971", "poses_and_their_eV_above_it_on_the_structures_mesh": [["no bond to the slab", 0.0], ["no bond to the slab", 0.02]], "structure_Å": "F1 0.00 0.00 2.72; Si2 0.99 1.14 3.21; F3 0.99 1.14 4.78; F4 2.46 0.85 2.71; F5 0.49 2.55 2.71"}, "run_times": ["a search for a fragment's poses with the learned potential PET-MAD (89 atoms): 486 s on 16 vCPUs (AMD EPYC).", "relaxations with a learned potential, and not DFT (89 atoms): 16 s on one shared H100.", "rev-vdW-DF2 relaxation of a slab, 6 runs (84 to 89 atoms): 71 to 436 s each on 16 vCPUs (AMD EPYC, Intel Xeon).", "rev-vdW-DF2 single point on a slab, with a search for lower electronic states, 3 runs (84 to 89 atoms): 73 to 1,622 s each on 16 vCPUs (AMD EPYC, Intel Xeon).", "r²SCAN+rVV10 single point on a slab, with a search for lower electronic states, 2 runs (84 to 89 atoms): 220 to 636 s each on 16 vCPUs (AMD EPYC, Intel Xeon).", "optB88-vdW single point on a slab, with a search for lower electronic states, 2 runs (84 to 89 atoms): 70 to 174 s each on 16 vCPUs (AMD EPYC, Intel Xeon).", "RPBE single point on a slab, with a search for lower electronic states, 2 runs (84 to 89 atoms): 80 to 93 s each on 16 vCPUs (AMD EPYC).", "rev-vdW-DF2 force constants of an adsorbate by finite differences in the DFT code (89 atoms): 700 s on 16 vCPUs (AMD EPYC)."]}